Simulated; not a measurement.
{"formula": "LaSiBO5", "space_group": "P3_1", "property": "point defect", "of": {"defect": "Be on B's site"}, "method": {"name": "HSE06 supercell at one k-point, with the atoms held where r²SCAN left them after a search in PBEsol, and corrected for its size", "program": "VASP 6.6.1, with our DFT code for the band gap and the permittivities, and pydefect 0.10.1 for the correction", "known_error": "Only two deep acceptors' levels were checked, which were 0.06 and 0.13 eV deeper than measured; it binds localised holes less deeply than our study in r²SCAN, by up to 2 eV in the widest gaps."}, "notes": ["Charges from +1 to −1 were calculated, in a supercell of 72 atoms whose images lie 9.6 Å apart. There, at one mean-value k-point, away from Γ, VASP relaxed nine defect structures with PBEsol, and then, with r²SCAN, the best at each charge that the defect held. A relaxation stops, often at its first step in the second functional, once it is predicted to gain under 4 meV more in the first or 8 meV in the second, and that gain is counted. One that runs out of steps may have up to 50 meV left. The size correction (after Kumagai and Oba) uses a static permittivity of 10.4 to 11.8 by axis.", "This Be has no valence electron left to give once the defect's charge is −1, so at +1 the further holes are on the host's atoms. Only the nearest neighbours are listed, so longer bonds may be left out.", "The remaining notes are on the crystal's structure and ground state.", "The gap in r²SCAN is typically 20 to 30% too narrow, by our tests."], "caution": "Some of these results are doubtful; see the notes after them.", "values": {"host_band_gap_eV": 7.18, "stable_charges": [1, 0, -1], "transition_levels": [{"charges": "+1/0", "above_valence_band_eV": 0.92, "below_conduction_band_eV": 6.25}, {"charges": "0/-1", "above_valence_band_eV": 0.95, "below_conduction_band_eV": 6.22}]}, "structure": {"cell": {"a": 6.89, "c": 6.738}, "sites": [["La", "3a", -0.0008, 0.4093, 0], ["Si", "3a", -0.002, 0.4135, 0.5016], ["B", "3a", 0.1011, 0.1133, 0.3123], ["O", "3a", -0.0513, 0.9476, 0.4518], ["O", "3a", 0.1348, 0.6068, 0.6611], ["O", "3a", 0.1532, 0.3465, 0.361], ["O", "3a", 0.3324, 0.1414, 0.3137], ["O", "3a", 0.5458, 0.3987, 0.6716]], "relaxed_in": "r²SCAN", "starting_structure": "a measured one from the Crystallography Open Database"}, "ground_state": {"method": "r²SCAN", "program": "our DFT code", "energy_above_hull_meV_per_atom": 0, "magnetic_order": "none"}, "notes_on_the_results": {"notes": ["VASP then ran HSE06 on four of the defect's structures and on the perfect cell, with the atoms held. Those are the states that were stable in r²SCAN or might become so, and the hybrid hasn't tested any other charge. The valence-band top is the perfect cell's highest level, moved by r²SCAN's step from its k-point to the true top, and the gap of 7.2 eV is HSE06's by our DFT code.", "As the Fermi level rises through the gap, the defect's charge goes from +1 to 0, then −1. (+1/0) lies 0.92 eV above the valence-band top and 6.25 eV below the conduction-band bottom. (0/−1) lies 0.95 eV above the valence-band top and 6.22 eV below the conduction-band bottom.", "Counting from the valence-band top, the study from r²SCAN's energies, in the same gap, has (+1/0) unsettled at 0.41 eV; (0/−1) at 1.62 eV. That study's energy at a charge of 0 isn't plain r²SCAN's, whose self-interaction tends to spread a carrier. The trapped hole's energy is taken from its orbital, as calculated in the same structure without that carrier.", "At a charge of −1, it has 4 O at 1.58 to 1.65 Å, where B had 4 O at 1.44 to 1.51 Å. At a charge of 0, with one unpaired electron and 73% of the atoms' spin on two O, it has 4 O at 1.58 to 1.65 Å, where B had 4 O at 1.44 to 1.51 Å. At a charge of +1, it has 4 O at 1.52 to 1.71 Å, where B had 4 O at 1.44 to 1.51 Å, and lies 0.4 Å off the site, and two O have formed a bond of 1.53 Å.", "At a charge of +1, HSE06 leaves a force of 0.9 eV/Å, net of any in the perfect cell, on an atom, so that state might gain up to some tenths of an eV by relaxing. With self-interaction taken out, the study in r²SCAN traps a hole 1.62 eV from the valence-band top, at a charge of 0. Methods can differ by half an eV or more on such a carrier, even on one structure.", "Much of the conduction-band bottom lies on La, whose 4f levels r²SCAN misplaces, so the defect's levels are less sure than usual.", "The charge 0 is stable by only 0.01 eV, which is within this method's error, so it may not be stable at all. In the study in r²SCAN, the last hole at a charge of +1 is bound hardly more deeply, if at all, than one that traps itself in the perfect crystal, which gains 0.99 eV with its self-interaction avoided. So it may belong or pass to the host, and that charge may not be stable. HSE06 often makes so wide a gap too narrow, by a few tenths of an eV or, in the widest, by over 2 eV, so levels may lie further from one edge or both than is given, and one just inside the true gap may be missed.", "The remaining notes are on the crystal's structure and ground state.", "The crystal's relaxation moved far from the starting structure."]}, "run_times": {"this_property": ["Our DFT code, r²SCAN single point (24 atoms, 4×4×4 k-mesh): 14 s on 4 vCPUs (AMD EPYC).", "Our DFT code, HSE06 single point with band energies (24 atoms, 18 k-points, bands at 6 k-points): 1.7 min on 16 vCPUs (AMD EPYC).", "Our DFT code, r²SCAN single point with band energies (24 atoms, 81 k-points, bands at 4 k-points): 20 s on 4 vCPUs (AMD EPYC).", "Our DFT code, r²SCAN DFPT Γ-point phonons, permittivity and Born charges with their ground state (24 atoms, 4×4×4 k-mesh, further k-points of its own for the field's response): 64 s on 16 vCPUs (AMD EPYC).", "pydefect, finite-size charge corrections, 15 runs: 2 to 3 s each on 4 vCPUs, summing to 34 s.", "Its runs, timed or not, include those on the perfect crystal, and the semilocal search for the defect's structures."]}}